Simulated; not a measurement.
{"series": "Crystals of M(C5H5)2(CH3Se)2 (C5H5 is c1cc[cH-]c1; CH3Se is C[Se-])", "what_changes": "the metal M, or the crystal's form", "about": "These values are gathered from the members' own records, and the series may have further members that aren't given here. A pair of members is compared in the methods that have both. The methods disagree on it if two put it in opposite orders, each by more than any stated margin, and it's otherwise too close to tell if one is within that margin. Signs are counted likewise. A percentage is null where the mean size is within the margin. Agreement between methods doesn't show that they're right.", "quantities": [{"quantity": "the static energy of sublimation, in kJ/mol", "methods_and_checks": ["Plane-wave PAW DFT in VASP 6.6.1, at 520 eV, without spin–orbit coupling. rev-vdW-DF2 relaxed the crystal, with its cell and in its starting symmetry unless a mode at Γ proved clearly unstable, and the free molecule. r²SCAN-D4, r²SCAN+rVV10 and, in all but the dearest crystals, PBE0-D4 are single points on those structures. The compound is taken to stay this crystal and to evaporate whole: melting, other crystal forms, the loss of a ligand and decomposition weren't calculated, so a value doesn't show that it can be sublimed. In a check against measurements, rev-vdW-DF2 met our marks for enthalpies and temperatures, but missed our mark for changes between like compounds. They're mostly halides, carbonyls, cyclopentadienyls and β-diketonates, with no amide or alkoxide. Some vibrations, single points and gases' shapes were redone after its first scores. On 69 measured crystals the enthalpy's mean error was 13% in rev-vdW-DF2, 13% in r²SCAN-D4, 19% in r²SCAN+rVV10 and 11% in PBE0-D4, with biases of +8%, +3%, +17% and +3%. Part of that is the measurements', as two of one compound differ by 13% on average, in the 39 that have several. In rev-vdW-DF2 the change between 92 like pairs was off by 14 kJ/mol (81% of its mean size), with the right sign in 40 of the 53 changes of 10 kJ/mol or more. On 29, the kelvins at which a measured pressure is reached were off by 8%, 12%, 8% and 12%, in that order of methods, and the pressures by a mean 1.0, 1.6, 1.0 and 1.7 powers of ten. For the 16 metal-organics, hypothetical packings included, log10 of the calculated pressure over the measured one averaged +1.2, +1.9, +0.1 and +2.4, and 9 M(acac)3's entropies of sublimation were 12 to 20% too high, which r²SCAN+rVV10's high enthalpies offset. Hypothetical packings were off by 24% in 25 enthalpies and 15% in 6 temperatures, in rev-vdW-DF2. The worst temperature, ZrBr4's, was off by -44%."], "members": [{"member": "Ti(C5H5)2(CH3Se)2 in P4_12_12, COD 4001225", "rev-vdW-DF2": 125.5, "r²SCAN-D4": 110.9, "r²SCAN+rVV10": 127.4, "PBE0-D4": 114.6}, {"member": "Zr(C5H5)2(CH3Se)2 in P4_12_12, hypothetical, packed as its analogue in COD 4001226", "rev-vdW-DF2": 126.7, "r²SCAN-D4": 110.3, "r²SCAN+rVV10": 127.9, "PBE0-D4": 115.0}, {"member": "Hf(C5H5)2(CH3Se)2 in P4_12_12, COD 4001226", "rev-vdW-DF2": 127.5, "r²SCAN-D4": 110.8, "r²SCAN+rVV10": 128.7, "PBE0-D4": 115.6}], "agreement": {"margin": 2.0, "all methods": {"on_each_member's_sign": {"agree": 3, "disagree": 0}, "on_each_pair's_order": {"agree": 0, "disagree": 0, "too_close_to_tell": 3}}, "r²SCAN-D4 against rev-vdW-DF2": {"on_each_member's_sign": {"agree": 3, "disagree": 0}, "on_each_pair's_order": {"agree": 0, "disagree": 0, "too_close_to_tell": 3}, "mean_difference": -15.9, "mean_absolute_difference_as_percent_of_the_mean_size": 12.6, "mean_absolute_difference_in_changes_between_members_as_percent_of_their_mean_size": null}, "r²SCAN+rVV10 against rev-vdW-DF2": {"on_each_member's_sign": {"agree": 3, "disagree": 0}, "on_each_pair's_order": {"agree": 0, "disagree": 0, "too_close_to_tell": 3}, "mean_difference": 1.43, "mean_absolute_difference_as_percent_of_the_mean_size": 1.1, "mean_absolute_difference_in_changes_between_members_as_percent_of_their_mean_size": null}, "PBE0-D4 against rev-vdW-DF2": {"on_each_member's_sign": {"agree": 3, "disagree": 0}, "on_each_pair's_order": {"agree": 0, "disagree": 0, "too_close_to_tell": 3}, "mean_difference": -11.5, "mean_absolute_difference_as_percent_of_the_mean_size": 9.1, "mean_absolute_difference_in_changes_between_members_as_percent_of_their_mean_size": null}}}, {"quantity": "the temperature at which the crystal's vapour pressure is 133 Pa, in K", "methods_and_checks": ["Plane-wave PAW DFT in VASP 6.6.1, at 520 eV, without spin–orbit coupling. rev-vdW-DF2 relaxed the crystal, with its cell and in its starting symmetry unless a mode at Γ proved clearly unstable, and the free molecule. r²SCAN-D4, r²SCAN+rVV10 and, in all but the dearest crystals, PBE0-D4 are single points on those structures. The compound is taken to stay this crystal and to evaporate whole: melting, other crystal forms, the loss of a ligand and decomposition weren't calculated, so a value doesn't show that it can be sublimed. Every method shares rev-vdW-DF2's harmonic vibrations. The crystal has no thermal expansion or disorder, which overstates the entropy of sublimation and the pressure. The gas is ideal, with one conformer and any mirror image. Above its melting point the real pressure is the liquid's, which is lower. In a check against measurements, rev-vdW-DF2 met our marks for enthalpies and temperatures, but missed our mark for changes between like compounds. They're mostly halides, carbonyls, cyclopentadienyls and β-diketonates, with no amide or alkoxide. Some vibrations, single points and gases' shapes were redone after its first scores. On 69 measured crystals the enthalpy's mean error was 13% in rev-vdW-DF2, 13% in r²SCAN-D4, 19% in r²SCAN+rVV10 and 11% in PBE0-D4, with biases of +8%, +3%, +17% and +3%. Part of that is the measurements', as two of one compound differ by 13% on average, in the 39 that have several. In rev-vdW-DF2 the change between 92 like pairs was off by 14 kJ/mol (81% of its mean size), with the right sign in 40 of the 53 changes of 10 kJ/mol or more. On 29, the kelvins at which a measured pressure is reached were off by 8%, 12%, 8% and 12%, in that order of methods, and the pressures by a mean 1.0, 1.6, 1.0 and 1.7 powers of ten. For the 16 metal-organics, hypothetical packings included, log10 of the calculated pressure over the measured one averaged +1.2, +1.9, +0.1 and +2.4, and 9 M(acac)3's entropies of sublimation were 12 to 20% too high, which r²SCAN+rVV10's high enthalpies offset. Hypothetical packings were off by 24% in 25 enthalpies and 15% in 6 temperatures, in rev-vdW-DF2. The worst temperature, ZrBr4's, was off by -44%."], "members": [{"member": "Ti(C5H5)2(CH3Se)2 in P4_12_12, COD 4001225", "rev-vdW-DF2": 469.0, "r²SCAN-D4": 411.0, "r²SCAN+rVV10": 476.0, "PBE0-D4": 426.0}, {"member": "Hf(C5H5)2(CH3Se)2 in P4_12_12, COD 4001226", "rev-vdW-DF2": 470.0, "r²SCAN-D4": 405.0, "r²SCAN+rVV10": 475.0, "PBE0-D4": 424.0}], "agreement": {"margin": 5.0, "all methods": {"on_each_member's_sign": {"agree": 2, "disagree": 0}, "on_each_pair's_order": {"agree": 0, "disagree": 0, "too_close_to_tell": 1}}, "r²SCAN-D4 against rev-vdW-DF2": {"on_each_member's_sign": {"agree": 2, "disagree": 0}, "on_each_pair's_order": {"agree": 0, "disagree": 0, "too_close_to_tell": 1}, "mean_difference": -61.5, "mean_absolute_difference_as_percent_of_the_mean_size": 13.1, "mean_absolute_difference_in_changes_between_members_as_percent_of_their_mean_size": null}, "r²SCAN+rVV10 against rev-vdW-DF2": {"on_each_member's_sign": {"agree": 2, "disagree": 0}, "on_each_pair's_order": {"agree": 0, "disagree": 0, "too_close_to_tell": 1}, "mean_difference": 6.0, "mean_absolute_difference_as_percent_of_the_mean_size": 1.3, "mean_absolute_difference_in_changes_between_members_as_percent_of_their_mean_size": null}, "PBE0-D4 against rev-vdW-DF2": {"on_each_member's_sign": {"agree": 2, "disagree": 0}, "on_each_pair's_order": {"agree": 0, "disagree": 0, "too_close_to_tell": 1}, "mean_difference": -44.5, "mean_absolute_difference_as_percent_of_the_mean_size": 9.5, "mean_absolute_difference_in_changes_between_members_as_percent_of_their_mean_size": null}}}]}